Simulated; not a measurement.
{"formula": "Zr8C2N3", "space_group": "C2/m", "property": "Bader charges", "method": {"name": "r²SCAN, with Bader's analysis of the density", "program": "our DFT code", "known_error": "In our tests on over 100 crystals, our DFT code's and VASP's mean charges of an element differed by 0.01 e in the median, and by about 0.3 e at most, in perchlorates, where our DFT code's match a calculation with all the electrons."}, "notes": ["Sites are numbered by element in the order of the structure's list, and are given only where an element's atoms differ by 0.05 e or more.", "A Bader charge is not an oxidation state: in a salt it's usually smaller, and in an alloy it also counts how the atoms share the space.", "Our own script averages the atoms' charges, and gives any maximum of the density on a bond between two like atoms of a non-metal or metalloid to those atoms.", "Electrons between the atoms, as in an electride, count as an atom's unless the density has a maximum there."], "structure": {"cell": {"a": 10.746, "b": 6.576, "c": 5.634, "beta": 91.41}, "sites": [["Zr", "4i", 0.1145, 0, 0.6781], ["Zr", "4i", 0.3803, 0, 0.3384], ["Zr", "8j", 0.1292, 0.2438, 0.1666], ["C", "4i", 0.2595, 0, 1.0009], ["N", "2a", 0, 0, 0], ["N", "4h", 0, 0.2491, 0.5]], "relaxed_in": "r²SCAN", "starting_structure": "a calculated one from the Alexandria database"}, "values": {"mean_charges_e": {"Zr": 1.3, "C": -2.28, "N": -1.96}, "charges_of_unlike_sites_e": {"Zr1": 1.45, "Zr2": 1.03, "Zr3": 1.37, "N1": -1.9, "N2": -1.99}, "mean_basin_volumes_Å3": {"Zr": 16.3, "C": 15.2, "N": 12.7}}, "ground_state": {"method": "r²SCAN", "program": "our DFT code", "energy_above_hull_meV_per_atom": 97, "magnetic_order": "none"}, "run_times": {"this_property": ["Our DFT code, r²SCAN single point with Bader charges (13 atoms, 480 k-points): 22 s on 16 vCPUs (AMD EPYC)."]}}